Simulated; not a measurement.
{"formula": "Sr4RhBr5", "space_group": "C2/m", "property": "band gap", "method": {"name": "HSE06, without phonons or spin–orbit coupling, but for the values that name the coupling", "program": "dft", "known_error": "In our tests on 13 compounds of Ru, Rh or Os without moments, to which it gave under 2.3 eV, HSE06's gap was always wider than the measured one, by 0.35 eV on average."}, "notes": ["Coordinates of k are in the reciprocal axes of the conventional cell."], "values": {"band_gap_eV": 1.36, "gap_type": "direct", "valence_top_at": "zone-boundary point k = (0.5, 0.5, −0.5)", "conduction_bottom_at": "zone-boundary point k = (0.5, 0.5, −0.5)", "least_direct_gap_eV": 1.36, "band_gap_with_spin_orbit_eV": 1.33}, "structure": {"cell": {"a": 19.03, "b": 4.383, "c": 8.576, "beta": 107.55}, "sites": [["Sr", "4i", 0.1621, 0, 0.1113], ["Sr", "4i", 0.4971, 0, 0.7608], ["Rh", "2a", 0, 0, 0], ["Br", "2c", 0, 0, 0.5], ["Br", "4i", 0.3315, 0, 0.1436], ["Br", "4i", 0.3291, 0, 0.6417]], "relaxed_in": "r²SCAN+rVV10", "starting_structure": "a calculated one from the Alexandria database"}, "ground_state": {"method": "r²SCAN+rVV10", "program": "dft", "energy_above_hull_meV_per_atom": 68, "band_gap_eV": 1.15, "magnetic_order": "none"}, "notes_on_the_results": {"notes": ["The gap with spin–orbit coupling is HSE06's, less the 0.03 eV that the coupling takes from the gap in r²SCAN on this structure."]}, "run_times": {"this_property": ["HSE06 single point with band energies (10 atoms, 48 k-points, bands at 3 k-points): 32 s on 16 vCPUs (Intel Xeon).", "r²SCAN single point, 2 runs (10 atoms): 10 s (36 k-points) and 39 s (135 k-points) on 4 vCPUs (Intel Xeon).", "r²SCAN single point with band energies (10 atoms, 36 k-points, bands at 65 k-points): 9 s on 16 vCPUs (Intel Xeon).", "r²SCAN single point with band energies (10 atoms, 36 k-points, bands at 24 k-points): 19 s on 4 vCPUs (Intel Xeon).", "r²SCAN+SOC single point with band energies (10 atoms, 36 k-points, with a search for the band edges over many further k-points): 24 s on 16 vCPUs (Intel Xeon).", "Together these used 22 vCPU-minutes.", "Of these, the runs added for a study of the band edges with spin–orbit coupling (methods run: r²SCAN, r²SCAN+SOC) used 13 vCPU-minutes.", "A calculation may also rest on runs that weren't added for it."]}}